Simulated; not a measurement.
{"material": "amorphous SiO₂/largely crystalline HfO₂ with an oxide layer of 75% Sc and 25% C", "family": "dipole layers between amorphous silica and largely crystalline hafnia", "design": {"dopant": "Sc", "codopant": "C", "share": 25}, "added_cations_1e14_per_cm2": {"C": 1.81, "Sc": 5.44}, "method": "Learned potentials made this structure. NEP89 quenched the two films, and PET-MAD relaxed them, and then, with every mass set to 25 u, melted the middle of the stack at 5000 K, held it at 3200 K for 4.5 ps, cooled it to 1400 K in 9 ps and then to 100 K, and relaxed it. r²SCAN at 500 eV (PAW, Γ point, dipole correction) then relaxed it for up to 12 steps, towards 0.12 eV/Å. Atoms tagged 0 stayed where the potentials put them, and those tagged 2 moved as one body. The undoped stacks' and crystalline oxides' values were calculated beforehand in the DFT code, with the same PAW files. A threshold shift is the vacuum step of a blank, which is the same stack with a layer of HfO₂, less this stack's. In trials with C alone, no chain of bonds joined the silica to the hafnia in 12 of 16 cells. The shift of such a cell is that of two separate faces with the oxide between them, and not of a bonded gate stack. About half of the carbon was free CO₂.", "check_against_measurements": "This method missed its check: for six elements, differences between mean shifts were 0.32 V off, where 0.25 was allowed and predicting no change gives 0.44. That supports a large change's direction, and not its size. The other quantities are unchecked. No measured shift was compared for C. Measured with Sc alone, in other stacks: −0.05 V for a whole film of its oxide, with fixed charge taken out (Adachi et al., ECS Transactions 11(4), 157, 2007).", "limits": "There is no silicon channel, gate metal or fixed charge, and the layer was put at the interface by hand. The potentials have no explicit long-range electrostatics. PET-MAD's energies favour large dipoles more than r²SCAN's do, so it probably exaggerates differences between layers. The slab's free faces can set its gap. The melt's height is fixed by an assumed volume for each oxide, which the added thickness mostly repeats.", "note": "This is one small glass. Its step scatters from glass to glass by 0.6 to 1.2 V, depending on the layer, so only the mean of many is a prediction. A state's shares are as the DFT code divides it among the atoms, and another division would give other shares.", "zero_of_the_shifts": "The blank only adds HfO₂ to HfO₂, which should shift nothing, yet its vacuum step lies 0.26 ± 0.05 V from that of the stack with no layer, for an unknown cause. So the zero of these shifts is unsure by about that much, and those from the blank were mostly more negative than the measured ones. This layer's mean shift is negative from the blank and positive from the stack with no layer, so the calculation doesn't show which way it moves a threshold.", "threshold_shift_of_all_cells_V": {"mean": -0.112, "standard_error": 0.085, "cells": 128, "mean_from_the_stack_with_no_layer": 0.152}, "r2SCAN": {"vacuum_step_hafnia_less_silica_eV": -2.492, "slab_gap_eV": 3.626, "highest_filled_state_shares": {"O": 0.95, "Si": 0.04, "Hf": 0.0, "Sc": 0.01, "C": 0.0}, "lowest_empty_state_shares": {"O": 0.39, "Si": 0.0, "Hf": 0.6, "Sc": 0.0, "C": 0.0}, "threshold_shift_V": 1.725, "largest_force_left_eV_per_angstrom": 0.069, "dopants": {"C": {"effective_coordination_number": 2.95, "oxygen_bond_angstrom": 1.286, "share_of_its_oxygens_on_Si": 0.0, "share_of_its_oxygens_on_Hf": 0.33}, "Sc": {"effective_coordination_number": 4.6, "oxygen_bond_angstrom": 2.064, "share_of_its_oxygens_on_Si": 0.38, "share_of_its_oxygens_on_Hf": 0.46}}, "Si_O_Si_bridges": 44, "oxygens_on_one_Si": 8, "O_O_bonds": 0}, "structure_from_the_learned_potentials": {"cell_angstrom": [10.5, 10.5, 29.0], "elements": "O Si Si O O Si Si O O Si O O O O O O Si Si O O O O O Si O O O O O Si O O Si Si Si O O O O O Si O Si O O Si O Si O O O O O O Si Si Si O Si O Si O O O O O Si Si Si O O O O O Hf O O O O O Hf O Hf O Hf O O O O Hf O O O O O Hf O Hf Hf O Hf O O Hf Hf O O O O Hf O O Hf O O Hf Hf O Hf Hf O Hf Hf O O O Hf O O O O Hf O Hf O O Hf Hf O O O O O O O O O Sc O O Sc Sc C O O O O O Sc O Sc O C Sc O", "tags": "100010010110110111110011000011111010011100101100100110011100101100100111222212212121221211222221122221211212112212211212111111212112211222111111111111111111111111111", "positions_angstrom": [[1.428, 3.678, 10.582], [0.858, 0.258, 6.462], [0.683, 7.931, 6.114], [0.767, 7.976, 7.744], [4.82, 1.899, 14.798], [5.648, 7.048, 6.368], [1.409, 3.101, 6.527], [4.3, 8.976, 11.16], [6.904, 7.275, 5.316], [2.981, 1.382, 11.758], [10.431, 9.518, 12.374], [8.52, 2.298, 7.989], [4.484, 1.196, 12.297], [6.821, 1.219, 13.24], [2.857, 6.079, 7.834], [2.277, 10.391, 11.85], [2.987, 6.619, 13.158], [5.237, 0.814, 13.684], [9.16, 7.621, 11.0], [2.074, 8.748, 9.84], [10.346, 3.455, 6.268], [1.143, 9.414, 5.58], [1.943, 2.131, 12.708], [9.473, 9.184, 11.166], [4.306, 6.373, 5.712], [8.108, 4.556, 6.768], [7.948, 8.412, 7.401], [8.141, 2.042, 5.516], [9.179, 1.437, 12.828], [7.975, 2.841, 9.484], [7.817, 5.419, 11.501], [2.125, 6.127, 10.308], [5.339, 8.179, 10.242], [8.178, 8.204, 5.78], [7.883, 0.971, 11.957], [1.36, 10.481, 7.984], [1.685, 6.778, 5.586], [3.074, 1.79, 10.172], [6.09, 9.322, 9.328], [2.214, 7.825, 12.384], [8.206, 0.493, 6.07], [6.148, 6.028, 7.516], [9.113, 4.495, 11.691], [6.993, 0.261, 7.164], [2.408, 5.185, 12.684], [2.689, 8.926, 11.311], [1.627, 2.932, 8.114], [8.802, 3.104, 6.593], [10.086, 9.595, 9.689], [5.395, 8.51, 7.098], [6.852, 3.969, 9.019], [9.171, 3.542, 10.354], [4.539, 6.922, 9.585], [9.749, 0.4, 6.584], [2.838, 5.842, 6.24], [2.48, 3.131, 9.492], [7.912, 6.72, 10.582], [6.576, 7.504, 10.976], [6.639, 9.308, 7.833], [1.596, 1.596, 5.894], [1.466, 5.08, 11.357], [2.412, 4.269, 5.954], [8.051, 9.966, 11.423], [7.413, 1.782, 10.592], [9.667, 7.594, 5.59], [8.064, 9.692, 5.075], [3.369, 5.858, 9.312], [0.899, 9.18, 8.835], [7.376, 5.182, 8.085], [8.18, 6.211, 9.048], [8.87, 3.935, 13.163], [3.681, 4.248, 9.384], [4.595, 6.493, 22.114], [4.265, 8.242, 23.925], [3.116, 9.993, 23.499], [7.074, 4.743, 23.878], [8.538, 4.72, 19.969], [9.518, 8.246, 23.922], [7.116, 9.996, 21.919], [6.045, 2.989, 18.316], [0.453, 1.243, 22.392], [3.741, 8.455, 16.606], [5.709, 4.742, 22.4], [5.87, 9.924, 18.286], [3.119, 2.993, 23.496], [1.822, 4.748, 23.875], [3.51, 3.156, 18.115], [7.122, 6.487, 21.917], [3.527, 6.358, 18.161], [7.354, 9.964, 19.768], [4.592, 2.993, 22.106], [4.591, 9.996, 22.114], [9.844, 6.497, 22.109], [1.82, 1.243, 23.865], [9.517, 4.748, 23.925], [2.097, 10.088, 19.902], [0.902, 8.312, 16.798], [8.372, 6.493, 23.502], [5.707, 1.245, 22.404], [9.515, 1.239, 23.92], [8.371, 2.994, 23.507], [5.965, 8.208, 20.242], [1.867, 2.997, 21.912], [2.199, 3.002, 19.774], [4.825, 4.693, 18.55], [7.123, 2.994, 21.921], [3.286, 1.185, 19.867], [9.843, 2.997, 22.117], [0.707, 1.222, 20.311], [9.971, 1.282, 18.654], [9.837, 9.993, 22.104], [7.076, 8.243, 23.871], [10.007, 4.659, 18.505], [1.867, 9.99, 21.912], [1.871, 6.493, 21.912], [7.397, 2.957, 19.797], [7.46, 6.48, 19.79], [4.262, 1.248, 23.924], [4.874, 8.121, 18.427], [3.119, 6.492, 23.5], [0.771, 4.755, 20.243], [2.221, 9.946, 16.457], [2.189, 6.411, 19.823], [8.81, 2.914, 18.222], [0.79, 2.937, 18.385], [1.141, 10.461, 18.157], [0.458, 4.747, 22.398], [3.337, 4.73, 20.064], [1.824, 8.245, 23.869], [8.522, 1.186, 20.054], [0.74, 8.271, 20.118], [8.37, 9.992, 23.501], [7.073, 1.247, 23.88], [10.029, 8.175, 18.443], [6.075, 6.475, 18.279], [4.264, 4.739, 23.919], [0.457, 8.247, 22.394], [5.705, 8.244, 22.4], [4.84, 4.494, 16.282], [6.03, 1.216, 20.26], [6.017, 4.742, 20.242], [8.997, 9.972, 18.199], [3.256, 8.439, 19.602], [0.96, 6.26, 18.262], [4.564, 6.878, 13.041], [1.61, 3.312, 15.623], [2.785, 6.83, 14.764], [4.859, 7.854, 14.684], [5.963, 6.207, 15.393], [10.456, 5.384, 11.76], [2.184, 6.81, 16.628], [8.204, 2.744, 14.358], [0.355, 3.475, 15.8], [3.563, 0.847, 16.972], [1.445, 0.149, 14.914], [10.014, 2.564, 15.424], [8.495, 8.246, 19.968], [5.132, 9.771, 14.171], [0.62, 0.672, 13.194], [10.422, 4.553, 16.368], [3.52, 2.67, 16.007], [6.797, 4.131, 15.233], [5.908, 4.95, 15.594], [4.843, 1.33, 18.536], [8.932, 6.5, 18.205]]}, "structure_after_r2SCAN": {"cell_angstrom": [10.5, 10.5, 29.0], "elements": "O Si Si O O Si Si O O Si O O O O O O Si Si O O O O O Si O O O O O Si O O Si Si Si O O O O O Si O Si O O Si O Si O O O O O O Si Si Si O Si O Si O O O O O Si Si Si O O O O O Hf O O O O O Hf O Hf O Hf O O O O Hf O O O O O Hf O Hf Hf O Hf O O Hf Hf O O O O Hf O O Hf O O Hf Hf O Hf Hf O Hf Hf O O O Hf O O O O Hf O Hf O O Hf Hf O O O O O O O O O Sc O O Sc Sc C O O O O O Sc O Sc O C Sc O", "tags": "100010010110110111110011000011111010011100101100100110011100101100100111222212212121221211222221122221211212112212211212111111212112211222111111111111111111111111111", "positions_angstrom": [[1.518, 3.601, 10.601], [0.858, 0.258, 6.462], [0.683, 7.931, 6.114], [0.767, 7.976, 7.744], [4.977, 1.588, 14.743], [5.648, 7.048, 6.368], [1.409, 3.101, 6.527], [4.324, 8.885, 11.125], [6.904, 7.275, 5.316], [3.106, 1.28, 11.727], [10.476, 9.491, 12.446], [8.52, 2.298, 7.989], [4.612, 0.986, 12.222], [6.959, 1.089, 13.176], [2.857, 6.079, 7.834], [2.318, 10.331, 11.809], [3.07, 6.545, 13.071], [5.405, 0.573, 13.578], [9.232, 7.583, 11.023], [2.077, 8.686, 9.819], [10.346, 3.455, 6.268], [1.143, 9.414, 5.58], [2.145, 2.034, 12.757], [9.553, 9.141, 11.208], [4.306, 6.373, 5.712], [8.108, 4.556, 6.768], [7.948, 8.412, 7.401], [8.141, 2.042, 5.516], [9.293, 1.424, 12.655], [7.982, 2.84, 9.466], [7.886, 5.401, 11.544], [2.267, 6.06, 10.332], [5.396, 8.111, 10.228], [8.178, 8.204, 5.78], [7.97, 0.913, 11.854], [1.36, 10.481, 7.984], [1.685, 6.778, 5.586], [3.156, 1.738, 10.153], [6.124, 9.284, 9.338], [2.275, 7.778, 12.379], [8.206, 0.493, 6.07], [6.148, 6.028, 7.516], [9.192, 4.478, 11.675], [6.993, 0.261, 7.164], [2.394, 5.126, 12.711], [2.718, 8.86, 11.272], [1.627, 2.932, 8.114], [8.802, 3.104, 6.593], [10.135, 9.601, 9.74], [5.395, 8.51, 7.098], [6.852, 3.969, 9.019], [9.181, 3.517, 10.348], [4.642, 6.839, 9.554], [9.749, 0.4, 6.584], [2.838, 5.842, 6.24], [2.535, 3.071, 9.465], [7.974, 6.694, 10.601], [6.64, 7.482, 10.994], [6.639, 9.308, 7.833], [1.596, 1.596, 5.894], [1.534, 5.022, 11.331], [2.412, 4.269, 5.954], [8.112, 9.896, 11.39], [7.437, 1.732, 10.534], [9.667, 7.594, 5.59], [8.064, 9.692, 5.075], [3.455, 5.795, 9.271], [0.899, 9.18, 8.835], [7.376, 5.182, 8.085], [8.199, 6.187, 9.062], [9.083, 3.926, 13.168], [3.738, 4.18, 9.31], [5.018, 5.884, 22.032], [4.688, 7.634, 23.843], [3.539, 9.384, 23.417], [7.497, 4.134, 23.797], [8.933, 4.11, 19.876], [9.941, 7.637, 23.84], [7.539, 9.388, 21.837], [6.424, 2.41, 18.221], [0.876, 0.634, 22.31], [4.16, 7.957, 16.588], [6.132, 4.134, 22.318], [6.283, 9.338, 18.21], [3.542, 2.384, 23.414], [2.244, 4.14, 23.793], [3.886, 2.572, 18.063], [7.545, 5.878, 21.835], [3.929, 5.815, 18.13], [7.763, 9.364, 19.686], [5.015, 2.384, 22.024], [5.014, 9.387, 22.032], [10.266, 5.888, 22.027], [2.243, 0.634, 23.783], [9.94, 4.14, 23.843], [2.511, 9.499, 19.809], [1.316, 7.758, 16.782], [8.795, 5.885, 23.42], [6.13, 0.636, 22.322], [9.938, 0.63, 23.838], [8.794, 2.385, 23.425], [6.383, 7.604, 20.163], [2.29, 2.388, 21.831], [2.586, 2.406, 19.689], [5.206, 4.115, 18.479], [7.546, 2.385, 21.839], [3.693, 0.587, 19.775], [10.266, 2.388, 22.035], [1.117, 0.627, 20.237], [10.364, 0.67, 18.598], [10.26, 9.384, 22.022], [7.499, 7.634, 23.789], [10.38, 4.054, 18.409], [2.29, 9.382, 21.83], [2.294, 5.884, 21.83], [7.782, 2.348, 19.706], [7.859, 5.884, 19.703], [4.684, 0.639, 23.843], [5.274, 7.54, 18.343], [3.542, 5.883, 23.418], [1.17, 4.154, 20.157], [2.562, 9.422, 16.321], [2.566, 5.812, 19.729], [9.189, 2.277, 18.15], [1.18, 2.342, 18.283], [1.55, 9.902, 18.073], [0.881, 4.138, 22.316], [3.73, 4.139, 19.993], [2.247, 7.636, 23.787], [8.928, 0.578, 20.004], [1.152, 7.644, 20.025], [8.793, 9.384, 23.419], [7.496, 0.639, 23.798], [10.423, 7.572, 18.363], [6.477, 5.88, 18.195], [4.686, 4.13, 23.838], [0.88, 7.638, 22.312], [6.128, 7.636, 22.318], [5.027, 4.069, 16.243], [6.434, 0.626, 20.169], [6.422, 4.142, 20.164], [9.394, 9.37, 18.133], [3.68, 7.878, 19.548], [1.374, 5.61, 18.125], [4.654, 6.695, 12.868], [1.874, 3.084, 15.596], [3.01, 6.796, 14.685], [5.125, 7.558, 14.522], [6.03, 5.806, 15.266], [10.519, 5.387, 11.632], [2.641, 6.298, 16.557], [8.45, 2.572, 14.218], [0.6, 3.047, 15.615], [3.9, 0.284, 16.902], [1.778, -0.103, 14.916], [10.43, 2.124, 14.994], [8.905, 7.648, 19.903], [5.338, 9.517, 14.043], [0.78, 0.626, 13.271], [10.439, 3.941, 16.266], [3.677, 2.148, 15.997], [6.978, 3.778, 15.18], [6.05, 4.558, 15.518], [5.238, 0.737, 18.419], [9.33, 5.906, 18.141]]}, "run_times": ["melt and quench of 2 cells with the learned potential PET-MAD, 64 runs (165 atoms): 2,082 to 5,912 s each on 4 vCPUs (AMD EPYC, Intel Xeon).", "r²SCAN relaxation, 128 runs (165 atoms): 123 to 1,053 s each on 16 vCPUs (AMD EPYC, Intel Xeon).", "HSE06 single point, 4 runs (165 atoms): 531 to 640 s each on 16 vCPUs (AMD EPYC, Intel Xeon)."]}